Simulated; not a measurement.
{"formula": "Mg6ZrBi", "space_group": "Amm2", "property": "electric field gradients and quadrupole couplings", "method": {"name": "r²SCAN", "program": "dft", "known_error": "In our tests on 74 crystals, 83 quadrupole couplings of various elements lay typically 10% from the measured ones, and within 25% four times in five, though small ones can be far off."}, "notes": ["The gradients are for atoms at rest. Vzz is the tensor's principal value of largest size. A coupling is the size of eQVzz/h, for the isotope's tabulated quadrupole moment Q (Stone, IAEA, INDC(NDS)-0833, 2021, and for Bi arXiv:2503.19488). A site's number counts its element's sites in the structure's order. The gradients are calculated with harder PAW data than usual, which can change the gradients at elements other than Bi by about a tenth.", "Spin–orbit coupling is left out, which can move the gradients at and beside Bi. In our tests it moved some heavy elements' by next to nothing, and Bi's in Bi₂Se₃ by over half."], "caution": "Some of these results are doubtful; see the notes after them.", "structure": {"cell": {"a": 4.694, "b": 7.87, "c": 9.956}, "sites": [["Mg", "2a", 0, 0, 0], ["Mg", "2b", 0.5, 0, 0.2148], ["Mg", "4d", 0, 0.2332, 0.7166], ["Mg", "4e", 0.5, 0.2195, 0.9305], ["Zr", "2a", 0, 0, 0.4388], ["Bi", "2b", 0.5, 0, 0.649]], "relaxed_in": "r²SCAN", "starting_structure": "a calculated one from the Alexandria database"}, "values": {"sites": {"Mg1": {"Vzz_1e21_V_per_m2": 1.1, "asymmetry": 0.18, "isotope": "25Mg", "quadrupole_coupling_size_MHz": 5.3, "highest_NQR_line_MHz": 1.58}, "Mg2": {"Vzz_1e21_V_per_m2": 1.46, "asymmetry": 0.08, "isotope": "25Mg", "quadrupole_coupling_size_MHz": 7.04, "highest_NQR_line_MHz": 2.11}, "Mg3": {"Vzz_1e21_V_per_m2": -1.62, "asymmetry": 0.29, "isotope": "25Mg", "quadrupole_coupling_size_MHz": 7.81, "highest_NQR_line_MHz": 2.3}, "Mg4": {"Vzz_1e21_V_per_m2": 1.63, "asymmetry": 0.28, "isotope": "25Mg", "quadrupole_coupling_size_MHz": 7.82, "highest_NQR_line_MHz": 2.31}, "Zr": {"Vzz_1e21_V_per_m2": 3.06, "asymmetry": 0.25, "isotope": "91Zr", "quadrupole_coupling_size_MHz": 13.0, "highest_NQR_line_MHz": 3.86}, "Bi": {"Vzz_1e21_V_per_m2": 17.5, "asymmetry": 0.14, "Vzz_axis": "along b", "isotope": "209Bi", "quadrupole_coupling_size_MHz": 179, "highest_NQR_line_MHz": 29.7}}}, "ground_state": {"method": "r²SCAN", "program": "dft", "energy_above_hull_meV_per_atom": 114, "magnetic_order": "none"}, "notes_on_the_results": {"notes": ["By Löwdin's projections, Bi's p orbital along the axis of Vzz holds 1.50 electrons, and the two across it 1.49 each on average. These counts move charge from anions to cations, so they compare only between sites with like neighbours, and to about 0.03 electron. In our tests an imbalance of under 0.2 electron followed the gradient poorly.", "At Mg1, Mg2, Mg3, Mg4 and Zr, a coarser mesh of k-points may change the gradient by up to a quarter, or by 0.04 × 10²¹ V/m² where it is small."]}, "run_times": {"this_property": ["r²SCAN single point with electric field gradients, 2 runs (8 atoms, 800 eV cutoff): 57 s (1,024 k-points) and 2.6 min (2,178 k-points) on 16 vCPUs (Intel Xeon).", "r²SCAN single point (8 atoms, 512 k-points): 65 s on 4 vCPUs (Intel Xeon).", "Together these used 62 vCPU-minutes."]}}